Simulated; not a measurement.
{"formula": "Ba2LuCu3O6", "space_group": "P4/mmm", "property": "band gap and magnetic moments under pressure", "method": {"name": "r²SCAN, from cells of slightly less and more volume with the shape and atoms relaxed, at 0 K", "program": "dft", "known_error": "In our tests of r²SCAN on nine mostly stiff crystals without moments, the gap's dE/d ln V was on average 1.0 eV from the measured one and its dE/dP 7 meV per GPa, though a soft crystal's error per GPa can be many times that, and those tests say nothing of a magnet's slopes."}, "notes": ["The remaining notes are on the crystal's structure and ground state.", "r²SCAN binds monovalent Cu in oxides too weakly against divalent Cu and the metal, by about 0.1 eV for each Cu atom in our test against measurement. So it makes Cu₂O unstable against CuO and Cu, though the real one is stable.", "r²SCAN can choose the wrong magnetic order, or give one to a crystal that really has none."], "caution": "The crystal's structure or ground state is in some doubt; see the notes after the results.", "values": {"gap_slope_with_pressure_meV_per_GPa": 54.4, "gap_slope_with_log_volume_eV": -5.22, "least_direct_gap_slope_with_log_volume_eV": -6.65, "log_moment_slope_with_log_volume": 0.03, "hydrostatic_bulk_modulus_GPa": 96.0}, "structure": {"cell": {"a": 3.827, "c": 11.887}, "sites": [["Ba", "2g", 0, 0, 0.3048], ["Lu", "1a", 0, 0, 0], ["Cu", "1d", 0.5, 0.5, 0.5], ["Cu", "2h", 0.5, 0.5, 0.1315], ["O", "2h", 0.5, 0.5, 0.3488], ["O", "4i", 0, 0.5, 0.1172]], "relaxed_in": "r²SCAN", "starting_structure": "a measured one from the Crystallography Open Database"}, "ground_state": {"method": "r²SCAN", "program": "dft", "energy_above_hull_meV_per_atom": 1, "band_gap_eV": 0.22, "magnetic_order": "antiferromagnetic"}, "notes_on_the_results": {"notes": ["With 1% less and more volume (steps of 0.01 in ln V), and the shape and atoms relaxed, in the same magnetic order, the pressure changes by +0.98 and −0.94 GPa, which is a bulk modulus of 96.0 GPa. Each 1% of volume changes a by 0.17% and c by 0.66%.", "The r²SCAN gap changes by +54 meV when squeezed and by −51 meV when stretched, so dE/d ln V is −5.22 eV and dE/dP is 54.4 meV per GPa.", "The least direct gap changes by +68 meV when squeezed and by −65 meV when stretched, so its dE/d ln V is −6.65 eV and its dE/dP is 69.3 meV per GPa.", "The integral of the spin density's size, which is 0.11 μB per atom, changes by −0.05% when squeezed and by +0.02% when stretched, so d ln m/d ln V is 0.03.", "The remaining notes are on the crystal's structure and ground state.", "Without a U, the gap in r²SCAN of a compound with moments on an open d shell can be several times too narrow."]}, "run_times": {"this_property": ["r²SCAN relaxation in a fixed cell, 5 runs (24 atoms, 100 k-points, spin-polarised): from 24 s (1 step) to 61 s (6 steps) on 16 vCPUs (AMD EPYC), summing to 3.2 min.", "r²SCAN single point with band energies, 3 runs (24 atoms, 100 k-points, spin-polarised): from 34 s to 41 s (both of those: bands at 59 k-points) on 16 vCPUs (AMD EPYC), summing to 1.8 min.", "Together these used 81 vCPU-minutes."]}}